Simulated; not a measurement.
{"formula": "La3TaO7", "space_group": "Cmcm", "property": "point defect", "of": {"defect": "O vacancy", "site": ["O", "16h", 0.1242, 0.315, 0.533]}, "method": {"name": "DD-RSH-CAM supercell at one k-point, with the atoms held where r²SCAN left them after a search in PBEsol, and corrected for its size", "program": "VASP 6.6.1, with our DFT code for the band gap and the permittivities, and pydefect 0.10.1 for the correction", "known_error": "Seven anion vacancies' levels were 0.2 eV from measured ones on average."}, "notes": ["Only the nearest neighbours are listed, so longer bonds may be left out.", "The remaining notes are on the crystal's structure and ground state.", "In a wide-gap oxide of Ti, V, Nb, Ta, Mo or W, the gap in r²SCAN is typically 0 to 15% below the measured edge of absorption, by our tests."], "caution": "Some of these results are doubtful; see the notes after them.", "values": {"host_band_gap_eV": 6.15, "stable_charges": null, "transition_levels": [{"charges": "+2/+1", "above_valence_band_eV": 4.94, "below_conduction_band_eV": 1.21}, {"charges": "+1/-1", "above_valence_band_eV": null, "below_conduction_band_eV": null}, {"charges": "-1/-2", "above_valence_band_eV": 5.89, "below_conduction_band_eV": 0.26}]}, "structure": {"cell": {"a": 11.198, "b": 7.58, "c": 7.778}, "sites": [["La", "4a", 0, 0, 0], ["La", "8g", 0.227, 0.2982, 0.25], ["Ta", "4b", 0, 0.5, 0], ["O", "4c", 0, 0.4375, 0.25], ["O", "8g", 0.1301, 0.0246, 0.25], ["O", "16h", 0.1242, 0.315, 0.533]], "relaxed_in": "r²SCAN", "starting_structure": "a calculated one from the Materials Project"}, "ground_state": {"method": "r²SCAN", "program": "our DFT code", "energy_above_hull_meV_per_atom": 0, "magnetic_order": "none"}, "notes_on_the_results": {"notes": ["By its imaginary polar vibration the perfect crystal would distort at 0 K, and these numbers are for the undistorted form.", "Charges from +2 to −2 were calculated, in a supercell of 66 atoms whose images lie 10.3 Å apart. There, at one mean-value k-point, away from Γ, VASP relaxed 13 defect structures with PBEsol, and then, with r²SCAN, the best at each charge that the defect held. A relaxation stops, often at its first step in the second functional, once it is predicted to gain under 4 meV more in the first or 8 meV in the second, and that gain is counted. One that runs out of steps may have up to 50 meV left. The size correction (after Kumagai and Oba) uses a static permittivity taken as 29 to over 200 by axis. In our DFT code's perturbation theory with r²SCAN a polar vibration is imaginary, at 32i cm⁻¹, so the crystal has no static permittivity of its own, and that vibration is taken as real and very soft. Of three sites it is on the one that is lowest at a charge of +2, by 0.58 and 1.37 eV in PBEsol. Its other charges were started only there, and on another site its levels may differ.", "VASP then ran DD-RSH-CAM on five of the defect's structures and on the perfect cell, with the atoms held. Those are the states that were stable in r²SCAN or might become so, and the hybrid hasn't tested any other charge. The valence-band top is the perfect cell's highest level, moved by r²SCAN's step from its k-point to the true top, and the gap of 6.1 eV is DD-RSH-CAM's by our DFT code. These values leave out spin–orbit coupling, which narrows the ground state's gap by 0.03 eV. DD-RSH-CAM's share of exact exchange falls from 100% at short range to 22% at long range, which is the inverse of the crystal's electronic permittivity, and is half way between at 0.3 Å. Where a band edge is made of d levels whose shell isn't full, DD-RSH-CAM's gap can be far too wide: by 1 to 3 eV in the monoxides from MnO to NiO (Liu et al., 2020, J. Phys.: Condens. Matter 32, 015502). In our tests it is 0.7 eV too wide in TiO₂, whose shell is empty, and in LiCoO₂, whose cobalt has no moment, it is 6.5 eV where HSE06 gives 4.2.", "At a charge of 0 it was run only without spin, between two states that have spin. So a lower state there may have been missed, and the level that skips it isn't settled.", "As the Fermi level rises through the gap, the defect's charge seems to go from +2 to +1, then −1, then −2. (+2/+1) lies 4.94 eV above the valence-band top and 1.21 eV below the conduction-band bottom. (+1/−1) isn't settled, and came out 5.15 eV above the valence-band top and 1.00 eV below the conduction-band bottom. It takes more than one electron at once, but there the charge 0 lies 0.05 eV higher, so near that a negative U isn't shown. (−1/−2) lies 5.89 eV above the valence-band top and 0.26 eV below the conduction-band bottom.", "Counting from the valence-band top, the study from r²SCAN's energies, in HSE06's gap of 5.0 eV, has (+2/+1) at 4.13 eV; (+1/−1) at 4.39 eV; (−1/−2) at 4.68 eV. That puts (+2/+1) 0.86 eV, (+1/−1) 0.60 eV and (−1/−2) 0.32 eV below HSE06's conduction-band bottom. Not all of that study's levels are settled.", "At a charge of +2, one O atom nearby moves 1.3 Å, to lie between two empty sites, and then has 1 Ta at 1.91 Å and 2 La at 2.60 Å. At a charge of +1, with one unpaired electron and 48% of the atoms' spin on one Ta and one La, its nearest Ta (at first 1.99 Å away) moves about 0.05 Å outwards. At a charge of −1, with one unpaired electron and 70% of the atoms' spin on one Ta, its nearest Ta (at first 1.99 Å away) moves about 0.05 Å inwards. At a charge of −2, its nearest Ta (at first 1.99 Å away) moves about 0.1 Å inwards.", "At a charge of −2, DD-RSH-CAM leaves a force of 0.9 eV/Å, net of any in the perfect cell, on an atom, so that state might gain up to some tenths of an eV by relaxing.", "That near the conduction-band bottom, and at so high a charge, (−1/−2) may not lie in the gap at all, given the error of the correction for the cell's size."]}, "run_times": {"this_property": ["Our DFT code, r²SCAN DFPT permittivity and Born charges with their ground state (22 atoms, 36 k-points, further k-points of its own for the field's response): 22 s on 16 vCPUs (AMD EPYC).", "Our DFT code, RPA@r²SCAN dielectric matrix at one q-point with its ground state (22 atoms, 2 k-points, 1,377 empty bands, 150 eV screening cutoff): 38 s on 16 vCPUs (AMD EPYC).", "Our DFT code, DD-RSH-CAM single point (22 atoms, 3×3×3 k-mesh): 62 s on 16 vCPUs (AMD EPYC).", "Our DFT code, DD-RSH-CAM's screened stand-in single point with band energies (22 atoms, 3×3×3 k-mesh, bands at 4 k-points): 1.9 min on 16 vCPUs (AMD EPYC).", "Our DFT code, r²SCAN single point (22 atoms, 36 k-points): 16 s on 4 vCPUs (AMD EPYC).", "Our DFT code, HSE06 single point with band energies (22 atoms, 3×3×3 k-mesh, bands at 4 k-points): 2.4 min on 16 vCPUs (AMD EPYC).", "Our DFT code, r²SCAN single point with band energies (22 atoms, 64 k-points, bands at 4 k-points): 23 s on 4 vCPUs (AMD EPYC).", "Our DFT code, r²SCAN DFPT Γ-point phonons, permittivity and Born charges with their ground state (22 atoms, 36 k-points, further k-points of its own for the field's response): 61 s on 16 vCPUs (AMD EPYC).", "Our DFT code, r²SCAN DFPT Γ-point phonons with their ground state (22 atoms, 128 k-points): 2.0 min on 16 vCPUs (AMD EPYC).", "pydefect, finite-size charge corrections, 18 runs: 2 to 4 s each on 4 vCPUs (AMD EPYC), summing to 54 s.", "Its runs, timed or not, include those on the perfect crystal, and the semilocal search for the defect's structures."]}}